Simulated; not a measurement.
{"formula": "Y2Co2Ag", "space_group": "Cmmm", "property": "altermagnetism and spin splitting", "method": {"name": "r²SCAN", "program": "dft", "known_error": "Its classing of a given order agreed with a second analysis for all 137 antiferromagnets in our tests, so it is as sure as the calculated order and structure."}, "notes": ["The remaining notes are on the crystal's structure and ground state.", "r²SCAN puts the magnetic metals Cr, Fe and Co too low in energy beside many of their compounds, so one that has been made can seem unstable, most of all where that element is among its competing phases.", "r²SCAN can give a metal moments that are too large, or that the real one lacks, and can choose the wrong order."], "values": {"is_altermagnet": false, "largest_spin_moment_within_a_sphere_μB": 1.49}, "structure": {"cell": {"a": 3.809, "b": 13.494, "c": 3.908}, "sites": [["Y", "4i", 0, 0.1325, 0], ["Co", "4j", 0, 0.2908, 0.5], ["Ag", "2c", 0.5, 0, 0.5]], "relaxed_in": "r²SCAN", "starting_structure": "a calculated one from the Alexandria database"}, "ground_state": {"method": "r²SCAN", "program": "dft", "energy_above_hull_meV_per_atom": 46, "magnetic_order": "antiferromagnetic"}, "notes_on_the_results": {"notes": ["In the calculated order, spins are parallel out to 3.81 Å, and opposed in all of the Co–Co pairs at 3.91 Å and in all at 4.48 Å. The real crystal's pattern can be another.", "It isn't an altermagnet, since a translation takes one spin's atoms to the other's, which makes the two spins' bands the same at every k-point. None of the orders that were searched is one."]}}